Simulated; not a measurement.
{"formula": "Hf2SiP3", "space_group": "P-4m2", "property": "electric field gradients and quadrupole couplings", "method": {"name": "r²SCAN", "program": "dft", "known_error": "In our tests on 74 crystals, 83 quadrupole couplings of various elements lay typically 10% from the measured ones, and within 25% four times in five, though small ones can be far off."}, "notes": ["The gradients are for atoms at rest. Vzz is the tensor's principal value of largest size. A coupling is the size of eQVzz/h, for the isotope's tabulated quadrupole moment Q (Stone, IAEA, INDC(NDS)-0833, 2021). A site's number counts its element's sites in the structure's order.", "Spin–orbit coupling is left out, which can move the gradients at and beside Hf. In our tests it moved some heavy elements' by next to nothing, and Bi's in Bi₂Se₃ by over half."], "caution": "Some of these results are doubtful; see the notes after them.", "structure": {"cell": {"a": 3.504, "c": 8.009}, "sites": [["Hf", "2g", 0, 0.5, 0.2691], ["Si", "1a", 0, 0, 0], ["P", "1b", 0.5, 0.5, 0], ["P", "2g", 0, 0.5, 0.6117]], "relaxed_in": "r²SCAN", "starting_structure": "a guess, made by putting other elements into another crystal's structure, and relaxing or resizing it with learned potentials"}, "values": {"sites": {"Hf": {"Vzz_1e21_V_per_m2": -6.02, "asymmetry": 0.41, "Vzz_axis": "at right angles to c", "isotope": "177Hf", "quadrupole_coupling_size_MHz": 490, "highest_NQR_line_MHz": 103}, "Si": {"Vzz_1e21_V_per_m2": -8.22, "asymmetry": 0.0}, "P1": {"Vzz_1e21_V_per_m2": -6.54, "asymmetry": 0.0}, "P2": {"Vzz_1e21_V_per_m2": 1.28, "asymmetry": 0.14}}}, "ground_state": {"method": "r²SCAN", "program": "dft", "energy_above_hull_meV_per_atom": 85, "magnetic_order": "none"}, "notes_on_the_results": {"notes": ["At Si, P1 and P2, a coarser mesh of k-points may change the gradient by up to a quarter, or by 0.04 × 10²¹ V/m² where it is small."]}, "run_times": {"this_property": ["r²SCAN single point with electric field gradients (6 atoms, 3,920 k-points): 12 s on 16 vCPUs (AMD EPYC).", "r²SCAN single point with electric field gradients (6 atoms, 1,960 k-points): 24 s on 4 vCPUs (AMD EPYC).", "Together these used 4.8 vCPU-minutes."]}}